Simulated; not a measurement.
{"formula": "Ba2Eu2Sb2O", "space_group": "I4/mmm", "property": "orbital make-up of the electronic states", "method": {"name": "r²SCAN+rVV10, with Löwdin's projections of the states", "program": "our DFT code", "known_error": "In our tests on 61 crystals, our DFT code and VASP agreed within 0.05 eV on a centre and 1 point on a share nine times in ten, but another choice of orbitals often changes a share by 10 to 60% of itself, and typically moves a centre by 0.1 eV, or by 0.3 for an early metal's d and 0.7 for a metal's p."}, "notes": ["Our DFT code projects the states on free atoms' orbitals, made orthogonal by Löwdin's method, and our own script averages over energy, so counts and shares are approximate.", "A shell's centre is the mean energy of the middle 80% of its filled states, over all its element's atoms, and its marks are the means around their 10% and 90% points. Its count includes its share of the bonds, so a formally empty shell has one too.", "What a shell has below the lowest energy that is counted, as in the 2s bands of N, O and F, is left out, so its count can be short.", "Energies are from the Fermi level, and states are counted down to −12 eV, or −17 for Ba 5p and Sb 5s. A shell may have gaps between its marks, so its centre is a mean and needn't be a level. Weight in a distant band can pull a mark far out, and the centre too.", "Densities of states are of both spins, and are converged to about 5%, except beside narrow peaks and in dips. Those at the Fermi level are averaged over about 0.1 eV, so beside a steep edge they take in its tail.", "The rest of the states lies in shells that aren't named, such as most elements' outer s, or in no orbital, as between the atoms. Most metals' empty p shells aren't projected on, so their neighbours' counts and shares take in part of that weight.", "The empty d shell of Ba is projected on for the shares, and not for the counts.", "The d shells of Ba and Eu are wide enough to take in part of the neighbours' states, so their weight in the filled states and at the Fermi level can be too high.", "These states are calculated without spin–orbit coupling, which would split Ba 5p, Eu 4f and Sb 5p.", "The remaining notes are on the crystal's structure and ground state.", "r²SCAN can make the volume of a compound of divalent Eu 5% too small."], "caution": "Some of these results are doubtful; see the notes after them.", "structure": {"cell": {"a": 4.983, "c": 17.763}, "sites": [["Ba", "4e", 0, 0, 0.1677], ["Eu", "4c", 0, 0.5, 0], ["Sb", "4e", 0, 0, 0.3709], ["O", "2a", 0, 0, 0]], "relaxed_in": "r²SCAN+rVV10", "starting_structure": "a calculated one, made by putting other elements into a structure from the Materials Project or the Crystallography Open Database and relaxing it with the learned potential PET-OMat"}, "values": {"filled_shells": {"Ba 5p": {"electrons_per_atom": 5.9, "centre_eV": -14.35, "lower_mark_eV": -14.5, "upper_mark_eV": -14.2}, "Eu 5d": {"electrons_per_atom": 1.4, "centre_eV": -3.41, "lower_mark_eV": -8.2, "upper_mark_eV": -1.3}, "Eu 4f": {"electrons_per_atom": 6.9, "centre_eV": -0.31, "lower_mark_eV": -0.4, "upper_mark_eV": -0.2}, "Sb 5s": {"electrons_per_atom": 1.6, "centre_eV": -9.04, "lower_mark_eV": -9.3, "upper_mark_eV": -8.6}, "Sb 5p": {"electrons_per_atom": 4.4, "centre_eV": -2.21, "lower_mark_eV": -3.0, "upper_mark_eV": -1.6}, "O 2p": {"electrons_per_atom": 4.9, "centre_eV": -4.32, "lower_mark_eV": -5.0, "upper_mark_eV": -3.6}}, "states_at_the_fermi_level_per_eV_per_atom": 0.096, "mean_states_per_eV_per_atom_in_ranges_from_the_fermi_level": {"−1.5 to 0 eV": 1.38, "−0.3 to 0 eV": 3.05, "0 to 0.3 eV": 0.068, "0 to 1.5 eV": 0.56}, "shares_at_the_fermi_level_percent": {"Eu 4f": 79, "Ba 5d": 9, "Eu 5d": 8, "Sb 5p": 2, "O 2p": 2, "the rest": 1}, "states_at_the_fermi_level_per_eV_per_atom_of_its_element": {"Ba 5d": 0.03, "Eu 5d": 0.026, "Eu 4f": 0.27, "Sb 5s": 0.0, "Sb 5p": 0.005, "O 2p": 0.01}}, "ground_state": {"method": "r²SCAN+rVV10", "program": "our DFT code", "energy_above_hull_meV_per_atom": 0, "magnetic_order": "ferromagnetic", "kind_of_order_is_decided_in_this_method": false}, "notes_on_the_results": {"notes": ["Averaged over about 0.1 eV, the curve that gives the ranges' means has 0.230 at its own Fermi level, so the figures at the Fermi level depend much on how the states are smeared and sampled.", "Within 1.5 eV of the Fermi level the density of states, per eV and atom and averaged over about 0.1 eV, is highest (6.66) at −0.35 eV. It stays above half of that from −0.42 to −0.18 eV. Unaveraged, it is under 0.002, as in a gap or a very light band, from about −1.01 to −0.51 eV.", "The remaining notes are on the crystal's structure and ground state.", "The magnetic order is undecided, since the lowest states are too close to rank with confidence.", "r²SCAN puts europium's filled 4f states too high, which often closes a gap, and then makes its magnetic order unreliable. In that functional the crystal's electrons nearly fill whole bands, so the real one may well be a semiconductor.", "Spin–orbit coupling takes the ground state's density of states at the Fermi level from 0.10 to 0.76 per eV per atom. So large a change may come from a sharp peak, and is then unreliable.", "r²SCAN+rVV10 can choose the wrong magnetic order in a metal."]}, "run_times": {"this_property": ["Our DFT code, r²SCAN+rVV10 single point with density of states, 2 runs (7 atoms, 8×8×8 k-mesh, 14×14×14 k-mesh for the density of states, spin-polarised): 87 s to 3.1 min each on 16 vCPUs (Intel Xeon).", "Of these, the runs added for the analysis of the shells (methods run: r²SCAN+rVV10) used 49 vCPU-minutes.", "Of these, the runs added for the analysis of the Fermi level (methods run: r²SCAN+rVV10) used 23 vCPU-minutes.", "A calculation may also rest on runs that weren't added for it."]}}